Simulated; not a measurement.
{"title": "XeF₂ breaking its Xe–F bond, on bare Ni(111)", "sort": "an etchant's dissociation", "process": "chemical etching, by neutral molecules or atoms in a vacuum, with no ions, light or solvent", "equation": "the surface + XeF₂(g) → F (on 3 Ni) + XeF (on 2 Ni)", "notation": "A star marks an atom that is bound to the rest of the solid, a dot a dangling bond, and (g) one molecule or atom in the gas.", "surface": "bare Ni(111).", "molecules": ["XeF₂, xenon difluoride"], "series": [{"series": "A molecule breaks one of its bonds on a bare surface (the surface: bare Ni(111))", "what_changes": "the etchant", "here": "XeF₂"}, {"series": "A molecule breaks one of its bonds on a bare surface (the etchant: XeF₂)", "what_changes": "the surface and its site", "here": "bare Ni(111)"}], "method": {"slab": "The slab was cut from the bulk crystal, with 4 atomic layers. The lowest 2 are held at the bulk's places. For this record DFT relaxed all but the 32 held atoms of the slab's 64 (Ni₆₄), in a periodic cell of 9.80 by 9.80 Å at 120° (0.83 nm²) that is 25 Å high.", "dft": "Plane-wave PAW DFT, with a cutoff of 570 eV (around which the plane waves fade out), a 3×3 mesh of k-points shifted from Γ by 0.5 and 0.5 of a step, Gaussian smearing of 0.2 eV and a dipole correction. Each gas is one molecule in a box, at the same cutoff. Structures were converged on r²SCAN+rVV10's own forces, to 0.03 eV/Å unless a doubt says otherwise, by our optimiser, in which a learned potential only chooses the next point. Each energy is then a single point with a search for lower electronic states, magnetic ones included. That search keeps the metal's magnetic order.", "search": "Paths were searched with the potential PET-MAD (PET-MAD-S 1.6, learned from r²SCAN without spin), with D3(BJ) added. From 1 choice of reacting atoms it relaxed 80 poses with the bonds half made, tried to climb from 16 of them to saddles, and drove the bonds from 10 other starts, and found 10 paths, repeats included. One of the lowest paths was then tried in DFT. A lower path, or another reaction altogether, may exist. Any barrier between the gas and the path's start wasn't searched for in DFT. Beside those counts, a second search from 40 new starts, with another learned potential, offered DFT no further path. The lowest product was sought from poses of the whole gas, and then by 406 relaxations in another learned potential, with the fragments set down at random sites or as in like cases' products. DFT relaxed 4 of the forms that those searches gave. The times that are listed leave out those searches' runs on the potentials.", "zero_point_terms": "They are harmonic, from the vibrations of 4 atoms at and around the reacting bonds, with all the others held."}, "known_errors": ["This sort of step hasn't been checked against measurements. Where 17 saddles from the same search were set against experiments, mostly for small molecules on silicon and metals, r²SCAN+rVV10's energy from the gas was off by 0.38 eV on average (70% of their mean size), and too low in 16. In a related check of 14 measured bonds of H, O, Cl and I atoms to metals, r²SCAN+rVV10 overbound by a mean 12% (28% in the four with a halogen), where RPBE erred by 5%.", "In a random 44 steps with a whole barrier, a harder search from another seed moved that by a mean 0.04 eV (3%), and lowered no highest saddle by over 0.05 eV, but in two it found only a barrier 0.3 or 0.5 eV (5 or 48%) higher. Of eight with a partial or stray path, it lowered one by 1.05 eV (75% of those barriers' mean). Of 11 with no barrier, it gave a saddle in one. ", "Energies are electronic ones, extrapolated to no smearing, with no zero-point, thermal or entropy terms and no spin–orbit coupling. They hold for this slab and coverage, and the slab's size wasn't varied for this case."], "reacting_bonds": {"mechanism_searched": "One Xe–F bond parts. The halves were drawn towards open atoms of the surface, but are free to end anywhere, or to part further.", "site_and_mechanism": "with only F drawn to Ni", "bonds_to_break": ["F66–Xe65"], "pairs_that_the_search_drew_together": ["Ni49–F66"]}, "outcome": "No barrier was found along this path. DFT followed it downhill to the reacted state. It starts 0.25 eV below the reactants apart, with the gas's nearest atom 3.1 Å from one of the surface's.", "values": [{"quantity": "barrier from the path's start to its end", "definition": "No saddle was found, in r²SCAN+rVV10. The other methods didn't test that.", "eV": {"r²SCAN+rVV10": 0.0}}, {"quantity": "reaction energy", "definition": "The energy of the path's end less that of the reactants apart. It's negative where the step releases energy. The product is the minimum in which this path ends, and may not be the lowest.", "eV": {"r²SCAN+rVV10": -2.68, "rev-vdW-DF2": -1.99, "RPBE": -1.27}, "zero_point_term_to_add_eV": {"r²SCAN+rVV10": -0.01}}], "notes": ["A separate search over sites and conformers found no product of this equation alone that lies more than 0.05 eV below this path's."], "states": {"about": "All of these are r²SCAN+rVV10's, unless a key names another method. An atom's number is its place in the cell, and a bonded neighbour is any atom within about 1.3 times the sum of the covalent radii, which at a saddle can be a mere contact. Energies count from the surface before the step, with any arriving gas far away. Atoms' moments are Hirshfeld's. Where a molecule has no bound empty level, its LUMO is a state of its box. A d band's centre is taken from 10 eV below the Fermi level to 5 eV above. The dipole is the whole cell's, and is positive where its positive end is on top.", "in_order": [{"state": "the surface before the step", "is": "a minimum", "bonded_neighbours_Å": {"Ni49": "9 Ni at 2.44 to 2.45"}, "bader_charges_e": {"Ni49": -0.03}, "moments_muB": {"cell": 50.64, "Ni49": 0.81}, "work_function_eV": 4.99, "d_band_centres_from_the_fermi_level_eV": {"Ni49": -1.93}, "cell's_moment_by_method_muB": {"r²SCAN+rVV10": 50.6, "rev-vdW-DF2": 41.1, "RPBE": 41.9}, "dipole_e_Å": 0.0}, {"state": "the arriving gas", "is": "a molecule of XeF₂", "lengths_Å": {"F66–Xe65": 1.99}, "bonded_neighbours_Å": {"Xe65": "F66 1.99, F67 1.99", "F66": "Xe65 1.99"}, "bader_charges_e": {"Xe65": 1.21, "F66": -0.6}, "homo_lumo_gap_eV": {"r²SCAN+rVV10": 4.71}}, {"state": "the path's start", "is": "no minimum, but the point from which DFT's free relaxation began, as the potential's search placed it", "energy_eV": -0.25, "lengths_Å": {"F66–Xe65": 2.03, "Ni49–F66": 3.06}}, {"state": "the path's end", "is": "a minimum", "energy_eV": -2.68, "lengths_Å": {"F66–Xe65": 3.7, "Ni49–F66": 2.01}, "bonded_neighbours_Å": {"Ni49": "F66 2.01, 9 Ni at 2.41 to 2.53", "Xe65": "F67 2.21, Ni52 2.63, Ni51 3.03", "F66": "Ni49 2.01, Ni64 2.01, Ni61 2.02"}, "bader_charges_e": {"Ni49": 0.2, "Xe65": 0.41, "F66": -0.69, "sum over the atoms from the gas": -0.91}, "moments_muB": {"cell": 50.51, "Ni49": 0.85, "Xe65": 0.0, "F66": 0.08}, "work_function_eV": 6.91, "dipole_e_Å": -0.89, "other_bonds_since_the_reactants": "Ni51–Xe65, Ni52–Xe65, Ni61–F66 and Ni64–F66 formed"}]}, "structures": {"about": "Positions in Å of the reacting groups and the atoms that hold them, with the vacuum along +z. The minima and saddles are r²SCAN+rVV10's. The slab is periodic in its plane, so two bonded atoms may be printed a cell apart.", "the path's start": "Ni49 0.01 5.65 12.01; Ni51 2.46 1.41 11.99; Ni52 1.24 3.53 11.99; Ni61 -2.44 5.65 11.99; Ni64 -1.22 3.53 11.99; Xe65 0.06 4.47 16.87; F66 -0.36 5.15 15.01; F67 0.46 3.81 18.72", "the path's end": "Ni49 0.04 5.68 12.02; Ni51 2.46 1.40 11.99; Ni52 1.27 3.51 12.00; Ni61 -2.48 5.68 12.02; Ni64 -1.23 3.49 12.01; Xe65 1.61 2.83 14.53; F66 -1.22 4.94 13.41; F67 1.72 2.63 16.72"}, "run_times": ["search for the step's paths with the learned potential PET-MAD and D3(BJ) (67 atoms): 560 s on 16 vCPUs (AMD EPYC).", "starts for a second search with the learned potential PET-MAD and D3(BJ) (67 atoms): 227 s on 8 vCPUs (AMD EPYC).", "searches for saddles and their ends with a learned potential, and not DFT (67 atoms): 16 s on one shared H100.", "r²SCAN+rVV10 relaxation, with the learned potential PET-MAD choosing the steps, 5 runs (64 to 67 atoms): 639 to 2,437 s each on 16 vCPUs (AMD EPYC, AMD EPYC 9755).", "r²SCAN+rVV10 single point, with a search for lower electronic states, 7 runs (64 to 67 atoms): 548 to 3,404 s each on 16 vCPUs (AMD EPYC, AMD EPYC 9755, Intel Xeon).", "r²SCAN+rVV10 relaxation of a molecule in the DFT code, with the learned potential PET-MAD choosing the steps (3 atoms): 23 s on 8 vCPUs (AMD EPYC).", "r²SCAN+rVV10 single point of a molecule in the DFT code, with a search for lower electronic states (3 atoms): 21 s on 8 vCPUs (AMD EPYC).", "r²SCAN+rVV10 search for saddles and their ends in the DFT code, with the learned potential PET-MAD choosing the steps (67 atoms): 2,111 s on 16 vCPUs (AMD EPYC).", "rev-vdW-DF2 single point of a molecule in the DFT code, with a search for lower electronic states (3 atoms): 26 s on 8 vCPUs (Intel Xeon).", "RPBE single point of a molecule in the DFT code, with a search for lower electronic states (3 atoms): 15 s on 8 vCPUs (Intel Xeon).", "rev-vdW-DF2 single point, with a search for lower electronic states, 2 runs (64 to 67 atoms): 171 to 186 s each on 16 vCPUs (AMD EPYC).", "RPBE single point, with a search for lower electronic states, 2 runs (64 to 67 atoms): 219 to 420 s each on 16 vCPUs (AMD EPYC, Intel Xeon).", "r²SCAN+rVV10 force constants by finite differences in the DFT code, 2 runs (64 to 67 atoms): 532 to 2,140 s each on 16 vCPUs (AMD EPYC, Intel Xeon).", "r²SCAN+rVV10 force constants by finite differences in the DFT code (3 atoms): 111 s on 8 vCPUs (Intel Xeon)."]}